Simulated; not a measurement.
{"formula": "MnSO3", "space_group": "R-3", "property": "magnetic ordering temperature, exchange couplings and magnons", "method": {"name": "r²SCAN+U (U = 1.7 eV on Mn) fit to collinear orders' energies, with a classical Monte Carlo", "program": "The DFT code and UppASD 6.0.2", "known_error": "On oxides and fluorides with a U it was mostly too low, and came within a quarter of the measured ordering temperature for 7 of 9 in our first test but only 1 of 11 in a second, where it gave 0.1 to 2 times the measured one, and it was far too high for a ferromagnetic iodide."}, "notes": ["The couplings are from the energies of collinear orders, with the relaxed crystal held. 22 runs were made, in cells of up to 60 atoms. The k-meshes have 12 to 27 points.", "The magnons are from linear spin-wave theory without anisotropy.", "The Curie–Weiss temperature is much rougher than an ordering temperature, and can have the wrong sign where couplings compete.", "A coupling's neighbours are the number of such pairs that an atom of its first site has, on average.", "With the same couplings, quantum spins S would have mean-field and Curie–Weiss temperatures (S + 1)/S times as large as these classical ones.", "With a U the couplings and magnons may still be too strong. Classical spins order too low, which can hide that in the temperature.", "The remaining notes are on the crystal's structure and ground state.", "In our tests on oxides of divalent Mn or Ni, the gap in r²SCAN with a U was mostly too narrow, by up to 1.8 eV.", "r²SCAN+U can choose the wrong magnetic order, or give one to a crystal that really has none."], "structure": {"cell": {"a": 12.96, "c": 8.009}, "sites": [["Mn", "18f", 0.0458, 0.2704, 0.0895], ["S", "18f", 0.0148, 0.1707, 0.6951], ["O", "18f", 0.0136, 0.7335, 0.3664], ["O", "18f", 0.0343, 0.8548, 0.1243], ["O", "18f", 0.0897, 0.8488, 0.7211]], "relaxed_in": "r²SCAN+U (U = 1.7 eV on Mn)", "starting_structure": "a measured one from the Crystallography Open Database"}, "values": {"neel_temperature_K": 30, "mean_field_temperature_K": 44, "curie_weiss_temperature_K": -45, "model_keeps_the_order": true, "magnon_bandwidth_meV": 4.5, "fastest_magnon_speed_km_per_s": 1.7, "mean_spins_with_what_they_induce_μB": {"Mn": 5.0}, "chief_couplings": [{"pair": "Mn–Mn", "distance_Å": 3.41, "neighbours": 2, "spins": "opposed", "J_meV": -0.98}, {"pair": "Mn–Mn", "distance_Å": 3.55, "neighbours": 2, "spins": "opposed", "J_meV": -3.37}, {"pair": "Mn–Mn", "distance_Å": 4.76, "neighbours": 1, "spins": "opposed", "J_meV": -0.64}, {"pair": "Mn–Mn", "distance_Å": 4.76, "neighbours": 2, "spins": "parallel", "J_meV": -0.08}, {"pair": "Mn–Mn", "distance_Å": 4.92, "neighbours": 1, "spins": "parallel", "J_meV": -0.07}, {"pair": "Mn–Mn", "distance_Å": 5.63, "neighbours": 2, "spins": "parallel", "J_meV": 0.09}, {"pair": "Mn–Mn", "distance_Å": 5.75, "neighbours": 2, "spins": "parallel", "J_meV": -0.08}, {"pair": "Mn–Mn", "distance_Å": 6.46, "neighbours": 2, "spins": "opposed", "J_meV": -0.66}, {"pair": "Mn–Mn", "distance_Å": 6.64, "neighbours": 2, "spins": "opposed", "J_meV": -0.41}]}, "ground_state": {"method": "r²SCAN+U", "program": "dft", "energy_above_hull_meV_per_atom": 89, "magnetic_order": "antiferromagnetic"}, "notes_on_the_results": {"notes": ["They are fitted to E = −Σ J e·e over pairs of unit vectors, so a positive J favours parallel spins. There are 14 couplings, out to 7.3 Å, which take in those of longer bonds. Of the couplings, 5 are too small to tell from none, and taken as none. The fit misses the energies by 0.03 meV per spin, where those energies span 11 meV per spin.", "All of one atom's couplings add up to: Mn +11.3 meV. In such a sum each counts as positive where it favours this order. In the model, parallel spins lie 11 meV per spin above this order, with the structure held.", "In the model this order is stable against every small turn, so no spiral, canting or other order lies lower."]}, "run_times": {"this_property": ["r²SCAN+U single point, 20 runs (spin-polarised): from 14 s (60 atoms, 12 k-points) to 27 s (60 atoms, 3×3×3 k-mesh) on 16 vCPUs (AMD EPYC), summing to 6.0 min.", "r²SCAN+U single point, 2 runs (30 atoms, 3×3×3 k-mesh, spin-polarised): 17 to 30 s each on 4 vCPUs (AMD EPYC).", "UppASD, classical Heisenberg Monte Carlo temperature scan with the model's ground state and spin waves (12 spins and 96 couplings per cell, supercells of some thousands of spins): 26 s on 16 vCPUs (AMD EPYC).", "Together these used 1.8 vCPU-hours."]}}